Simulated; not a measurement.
{"formula": "YRh4Sn6", "space_group": "I-42m", "property": "optical response and colour of a metal", "method": {"name": "r²SCAN", "program": "dft", "known_error": "In our tests on 21 metals, its reflectance near 633 nm missed the measured one by 4 percentage points in the median, but by 19 to 28 in copper, TiN and AuAl₂, and in an earlier test by 38 in VN."}, "notes": ["The spectrum is that of independent particles, without local fields or spin–orbit coupling. The free electrons' damping isn't calculated, but taken as 0.1 eV. The transitions between bands are smeared by 0.1 eV, and their lifetimes, which would smooth peaks and dips, are left out.", "A reflectance is a flat surface's at normal incidence, and the colour is that of its mirror reflection in daylight. They and ε are means over polarisations. The film is free-standing and has that mean ε, and the sunlight is AM1.5G. The sphere is far smaller than the wavelength, and a value for a range is a mean over photon energy.", "The lowest plasmon is taken as the first energy at which ε₁ rises through zero with an ε₂ under 2, or under 5 if that zero is sharp. The strongest peak of energy loss can lie far higher. Over 8 eV ε₁ often grazes zero, so the plasmon can be many eV wide, and another zero could have counted. Its energy hasn't been tested against measurement."], "structure": {"cell": {"a": 6.937, "c": 9.663}, "sites": [["Y", "2a", 0, 0, 0], ["Rh", "8i", 0.1861, 0.1861, 0.4228], ["Sn", "4c", 0, 0.5, 0], ["Sn", "8i", 0.1645, 0.1645, 0.7028]], "relaxed_in": "r²SCAN", "starting_structure": "a calculated one from the Open Quantum Materials Database"}, "values": {"unscreened_plasma_energy_of_free_electrons_eV": 2.97, "least_unscreened_plasma_energy_over_polarisations_eV": 2.51, "polarisation_of_plasmon_and_onset": "across c", "lowest_plasmon_eV": 14.65, "interband_onset_eV": null, "reflectance_percent": {"450 nm": 52, "550 nm": 49, "633 nm": 47, "650 nm": 47}, "permittivity_at_633_nm": {"ε1": 14, "ε2": 18}, "interband_ε2": {"0.5 eV": 35, "0.75 eV": 26, "1 eV": 15, "1.25 eV": 12, "1.5 eV": 13, "2 eV": 19, "3 eV": 17, "5 eV": 11}, "colour_CIELAB": {"L*": 76, "a*": -1, "b*": -3, "C*": 3}, "sunlight_absorbed_by_an_opaque_piece_percent": 52, "daylight_through_a_10_nm_film_percent": 21, "width_of_hyperbolic_range_eV": 0.0, "absorption_of_a_small_sphere_in_water_um2_per_um3": {"400 to 700 nm": 10, "700 to 1350 nm": 5.4}, "mean_interband_ε2_from_800_to_2500_nm": 19}, "ground_state": {"method": "r²SCAN", "program": "dft", "energy_above_hull_meV_per_atom": 0, "magnetic_order": "none"}, "notes_on_the_results": {"notes": ["The free electrons' plasma energy is 2.97 eV (3.2 across c and 2.5 along c). The plasmon is given for light polarised across c, where the crystal conducts best. That polarisation's ε₁ first rises through zero at 0.94 eV, but with an ε₂ of 14 that is too damped to count as a plasmon. The lowest zero that is sharp, or has little loss, is the plasmon at 14.65 eV.", "Up to 8 eV, the mean ε₂ of the transitions between bands has a local peak of 21 at 2.5 eV. For light polarised across c, the ε₂ of the transitions between bands is already over 1 at 0.3 eV, the lowest energy that is looked at, so no onset is given. A clear window, in which it stays under 1 just above the plasmon, is looked for only where the plasmon lies under 5 eV.", "At 633 nm, depending on the polarisation, it reflects 48% across c and 46% along c, a contrast of 2 points.", "Between 0.5 and 5 eV, a small sphere of it in water absorbs with its most prominent peak at 1.16 eV, where its cross-section for each volume is 6.3 μm² per μm³ and ε is 2.8 + 12i for the polarisation that absorbs most. By 5 eV that cross-section has risen further, to 48. The sphere's plasmon needs ε₁ near −3.5 and a small ε₂.", "From 0.34 eV to 0.93 eV, ε₁ is negative for one polarisation and positive for another, and that is the widest of several such stretches. But to count as hyperbolic it has to be larger in size than ε₂ in both, and no such range is 0.05 eV wide. Within that stretch it comes nearest at 0.47 eV, where ε is −25 + 47i across c and 18 + 37i along c."]}, "run_times": {"this_property": ["r²SCAN single point with independent-particle optics (11 atoms, 7×7×7 k-mesh, 176 bands, k·p interpolation between the k-points): 2.2 min on 4 vCPUs (AMD EPYC)."]}}